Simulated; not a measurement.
{"formula": "VS2", "space_group": "P-6m2", "property": "refractive index and optical absorption", "method": {"name": "r²SCAN+rVV10 by independent particles, moved to HSE06's gap, without excitons, local fields, phonons or spin–orbit coupling", "program": "dft", "known_error": "We have no test on magnets, and in our tests on 54 other crystals with direct gaps over 1.2 eV, it missed the refractive index measured below the gap by 3% on average."}, "notes": ["In a magnet one shift for all transitions is crude, and those within an ion's own shell, which colour many such crystals, are missing. Local fields would lower the index and the absorption most for light polarised perpendicular to its layers. In our tests on four layered semiconductors, that index less the one within the layers was 0.2 to 0.6 too high, so a large birefringence may be half the real one, and a small one many times too small or of the wrong sign.", "HSE06 can open a false gap in a magnetic chalcogenide, pnictide or intermetallic compound of V, Cr, Fe, Co or Ni that is really a metal, or make a real gap far too wide: in one of our tests three times the measured one.", "The onsets share the error of HSE06's gap. In our tests on 44 magnetic insulators of 3d metals, HSE06 missed the measured gap, mostly an edge of absorption, by 0.7 eV on average, and was usually too wide.", "The remaining notes are on the crystal's structure and ground state.", "Without a U, the gap in r²SCAN+rVV10 of a compound with moments on an open d shell can be several times too narrow.", "r²SCAN+rVV10 can choose the wrong magnetic order, or give one to a crystal that really has none."], "caution": "The crystal's structure or ground state is in some doubt; see the notes after the results.", "structure": {"cell": {"a": 3.171, "c": 6.604}, "sites": [["V", "1a", 0, 0, 0], ["S", "2h", "1/3", "2/3", 0.2244]], "relaxed_in": "r²SCAN+rVV10", "starting_structure": "a calculated one from the Alexandria database"}, "values": {"refractive_index_at_long_wavelengths": 3.57, "electronic_permittivity": 12.8, "refractive_index_at_589_nm": 3.35, "refractive_index_at_589_nm_by_polarisation": {"across c": 3.63, "along c": 2.78}, "birefringence_at_long_wavelengths": 0.835, "birefringence_at_589_nm": 0.845, "abbe_number": null, "onset_of_direct_absorption_at_1_per_μm_eV": 0.95, "onset_above_band_gap_eV": 0.02, "onset_of_direct_absorption_at_10_per_μm_eV": 1.46, "direct_absorption_at_589_nm_per_μm": 22, "efficiency_of_an_ideal_solar_cell_0.5_μm_thick_by_direct_absorption_percent": 30.2}, "ground_state": {"method": "r²SCAN+rVV10", "program": "dft", "energy_above_hull_meV_per_atom": 35, "magnetic_order": "antiferromagnetic"}, "notes_on_the_results": {"notes": ["Every transition is moved up by 0.14 eV, which makes the least direct gap 0.95 eV, as in HSE06. That is also its band gap, to within 0.02 eV.", "The transition across r²SCAN+rVV10's least direct gap is weak: its Kane energy 2|p|²/m is 0.85 eV, as a mean over polarisations (1.3 across c and 0.00 along c). No transition at that point up to 3.0 eV higher has a mean Kane energy of 1 eV.", "Some polarisation reaches 1 per μm at 0.95 eV, and at 1.28 eV all of them do, a spread of 0.33 eV. By axis, it is first reached at 0.95 eV across c and 1.28 eV along c.", "Up to 8 eV, the mean ε₂, smoothed, has peaks of 11 at 1.8 eV, 13 at 2.3 eV, 15 at 4.4 eV and 11 at 5.3 eV.", "Light of 589 nm lies above the direct gap, so the index there is the real part of a complex one, which we haven't tested and which can change fast with the wavelength. The mean index doesn't rise from 656 nm to 486, where it is 3.59 and 2.91, so it has no Abbe number.", "Sunlight (AM1.5G) offers 51.7 mA/cm² above the band gap of 0.93 eV, of which a film 500 nm thick on a mirror, with no reflection at its front, absorbs 50.9. With only the radiative loss of a perfect absorber with that gap, a film's efficiency would be 30.2%.", "The remaining notes are on the crystal's structure and ground state.", "Another structure of this formula, one from the Materials Project in space group P6_3/mmc, lies 21 meV per atom below the crystal."]}, "run_times": {"this_property": ["HSE06 single point with band energies (6 atoms, 98 k-points, bands at 5 k-points, spin-polarised): 20 s on 16 vCPUs (AMD EPYC).", "PBEsol+U single point (6 atoms, 50 k-points, spin-polarised): 6 s on 4 vCPUs (AMD EPYC).", "HSE06 single point (6 atoms, 98 k-points, spin-polarised): 41 s on 16 vCPUs (AMD EPYC).", "r²SCAN+rVV10 single point with independent-particle optics, 2 runs (6 atoms, 2,205 k-points, spin-polarised): 39 s (1 k-point for the optics, 20 empty bands) and 1.9 min (34 empty bands) on 16 vCPUs (AMD EPYC).", "Together these used 57 vCPU-minutes."]}}